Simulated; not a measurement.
{"formula": "CuZn2GaSe4", "space_group": "I-42m", "property": "point defect", "of": {"defect": "Li on Zn's site"}, "method": {"name": "r²SCAN supercell at one k-point, searched from several starting structures in PBEsol, corrected for its size, and set against HSE06's band edges", "program": "VASP 6.6.1, with our DFT code for the band edges and the permittivity, and pydefect 0.10.1 for the correction", "known_error": "Twenty-four acceptors' levels were 0.26 eV from measured ones on average, and mostly too deep; formation energies were 0.5 eV off for Schottky and Frenkel pairs, nearly all in halides, and a like calculation of neutral oxygen vacancies was 0.8 eV off."}, "notes": ["Charges from +1 to −1 were calculated, in a supercell of 48 atoms whose images lie 10.5 Å apart. There, at one mean-value k-point, away from Γ, VASP relaxed eight defect structures with PBEsol, and then, with r²SCAN, the best at each charge that the defect held. A relaxation stops, often at its first step in the second functional, once it is predicted to gain under 4 meV more in the first or 8 meV in the second, and that gain is counted. One that runs out of steps may have up to 50 meV left. The size correction (after Kumagai and Oba) uses a static permittivity of 10.3 to 10.5 by axis.", "Only the nearest neighbours are listed, so longer bonds may be left out.", "The remaining notes are on the crystal's structure and ground state.", "r²SCAN puts Cu's and Ag's filled d levels too high, so such a compound's gap is typically 0.6 to 1.1 eV too narrow, and can close."], "structure": {"cell": {"a": 5.641, "c": 11.197}, "sites": [["Cu", "2a", 0, 0, 0], ["Zn", "4d", 0, 0.5, 0.25], ["Ga", "2b", 0, 0, 0.5], ["Se", "8i", 0.2492, 0.2492, 0.1226]], "relaxed_in": "r²SCAN", "starting_structure": "a calculated one from the Materials Project"}, "values": {"host_band_gap_eV": 1.8, "stable_charges": [0, -1], "transition_levels": [{"charges": "0/-1", "above_valence_band_eV": 0.06, "below_conduction_band_eV": 1.74, "kind": "shallow acceptor"}], "formation_energy_with_fermi_level_at_valence_band_top_eV": {"0": 0.88, "-1": 0.94}, "formation_energy_with_fermi_level_in_mid_gap_eV": 0.04, "growth_for_these_energies": {"favours_the_defect": "most", "chemical_potentials_from_elements_at_0_K_eV": {"Li": -2.34, "Zn": -1.64}, "in_equilibrium_with": ["solid ZnSe from the Materials Project", "solid CuGaSe₂ from the Materials Project", "solid Cu₂GaSe₃ from OQMD", "solid LiGaSe₂ from the Materials Project"]}}, "ground_state": {"method": "r²SCAN", "program": "our DFT code", "energy_above_hull_meV_per_atom": 4, "magnetic_order": "none"}, "notes_on_the_results": {"notes": ["Aligned by the mean electrostatic potential, HSE06's valence-band top lies 0.55 eV below r²SCAN's, and its conduction-band bottom 0.22 eV above r²SCAN's, whose gap is 1.04 eV with the supercell's settings. Unless it is said below, a deep level stays put while those edges move, so its depth changes by that edge's shift.", "The level (0/−1) is shallow: no deeper state of its hole was found by a search that began in PBEsol, and a hydrogen-like model with a calculated band mass of 0.48 free-electron masses binds it by roughly 0.06 eV.", "At a charge of −1, it has 4 Se at 2.47 Å, where Zn had 4 Se at 2.45 Å.", "These energies put the crystal 4 meV per atom above its competing phases of other formulas, which is within the functional's error, so it is taken as level with them, which narrows the chemical potentials' range or fixes them.", "With the Fermi level less than 0.86 eV below the conduction-band bottom its energy is below zero, so it would form until it had pushed the Fermi level back."]}, "run_times": {"this_property": ["Our DFT code, r²SCAN single point (8 atoms, 75 k-points): 8 s on 4 vCPUs (Intel Xeon 6975P-C).", "Our DFT code, HSE06 single point (8 atoms, 75 k-points): 33 s on 16 vCPUs (AMD EPYC).", "Our DFT code, r²SCAN single point with band energies (8 atoms, 5×5×5 k-mesh, bands at 4 k-points): 11 s on 4 vCPUs (AMD EPYC).", "Our DFT code, r²SCAN DFPT Γ-point phonons, permittivity and Born charges with their ground state (8 atoms, 147 k-points, 8×8×8 k-mesh for the density and further k-points of its own for the field's response): 67 s on 16 vCPUs (AMD EPYC).", "pydefect, finite-size charge corrections, 7 runs: 2 s each on 4 vCPUs (AMD EPYC), summing to 14 s.", "Its runs, timed or not, include those on the perfect crystal, and any on an element, but not those behind its hull of competing phases."]}}